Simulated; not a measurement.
{"formula": "UAu2Sn", "space_group": "I4/mmm", "property": "band gap", "method": {"name": "HSE06, without phonons or spin–orbit coupling", "program": "dft", "known_error": "In our tests HSE06 closed several narrow gaps, of up to 0.3 eV, and an optical one of 0.75 eV. A zero can also be false where the real crystal has a lower symmetry."}, "notes": ["The remaining notes are on the crystal's structure and ground state.", "A partly filled 5f shell has several states in r²SCAN, and a calculation can end in one that is up to 0.1 eV per atom above the lowest, with another gap and another ranking of the magnetic orders. In our tests, r²SCAN's volumes for metals with moments on uranium ran from 4% too small to 7% too large. An order of the 5f electrons can distort a crystal far more here than it really does: in our tests it strained a cubic one by 3.5%.", "DFT can miss strong correlation in the 5f bands of uranium, so the real states at the Fermi level may be quite different.", "r²SCAN can give a metal moments that are too large, or that the real one lacks, and can choose the wrong order."], "caution": "The crystal's structure or ground state is in some doubt; see the notes after the results.", "values": {"band_gap_eV": 0.0}, "structure": {"cell": {"a": 4.896, "c": 7.413}, "sites": [["U", "2a", 0, 0, 0], ["Au", "4d", 0, 0.5, 0.25], ["Sn", "2b", 0, 0, 0.5]], "relaxed_in": "r²SCAN", "starting_structure": "a measured one from the Crystallography Open Database"}, "ground_state": {"method": "r²SCAN", "program": "dft", "energy_above_hull_meV_per_atom": 0, "band_gap_eV": 0.0, "band_gap_with_spin_orbit_eV": 0.0, "magnetic_order": "antiferromagnetic"}, "notes_on_the_results": {"notes": ["The remaining notes are on the crystal's structure and ground state.", "Its volume ends 5% larger than in the measured structure from which it began, which is beyond the usual error.", "The crystal's relaxation began in space group Fm-3m with 4 atoms in the primitive cell, and didn't keep that symmetry.", "The ground state's moments on uranium are the spins alone, without the orbital moments that spin–orbit coupling brings. The real moments on uranium, and their order, may be quite different, and in many such metals they vanish."]}, "run_times": {"this_property": ["HSE06 single point with band energies, 2 runs (16 atoms, 75 k-points, bands at 10 k-points, spin-polarised): 9.9 to 12 min each on 32 vCPUs (AMD EPYC).", "PBEsol+U single point, 3 runs (16 atoms, 9 k-points, spin-polarised): 9 to 14 s each on 4 vCPUs (AMD EPYC), summing to 34 s.", "PBEsol+U search for the lowest filling of the orbitals (16 atoms, 9 k-points, spin-polarised, light settings): 30 s on 4 vCPUs (AMD EPYC).", "HSE06 single point with band energies, with its SCF unconverged, 4 runs (16 atoms, 75 k-points, bands at 10 k-points, spin-polarised): 4.9 to 12 min each on 32 vCPUs (AMD EPYC), summing to 31 min.", "Together these used 28 vCPU-hours."]}}